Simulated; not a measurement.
{"formula": "MnPt15In4", "space_group": "P4/mmm", "property": "plasma frequency and Fermi velocity", "method": {"name": "r²SCAN", "program": "The DFT code and BoltzTraP2 26.3.1", "known_error": "In our tests on 28 metals, its plasma frequencies missed the measured ones by 13% in the median and were mostly too high, most of all in the magnets Fe and FeSn, at 1.7 and 2.6 times the measured."}, "notes": ["BoltzTraP2 interpolated the bands from 1143 irreducible k-points. The sums over the Fermi surface are at 300 K, without spin–orbit coupling. The plasma frequency is Drude's, unscreened. All electrons are taken to have one mean free path λ, which isn't calculated. Correlations that make electrons heavier are left out.", "These are the figures of the magnetic order that is given, and can change much with that order.", "The remaining notes are on the crystal's structure and ground state.", "r²SCAN can give a metal moments that are too large, or that the real one lacks, and can choose the wrong order."], "caution": "The crystal's structure or ground state is in some doubt; see the notes after the results.", "values": {"plasma_frequency_eV": 3.82, "rms_fermi_velocity_1e5_m_per_s": 3.2, "resistivity_times_mean_free_path_1e-16_ohm_m2": 12.0, "lowest_plasma_frequency_eV": 2.99, "highest_plasma_frequency_eV": 4.17, "resistivity_times_mean_free_path_along_best_axis_1e-16_ohm_m2": 10.2, "resistivity_times_mean_free_path_along_worst_axis_1e-16_ohm_m2": 18.4, "spin_polarisation_of_current_percent": 2}, "structure": {"cell": {"a": 3.998, "c": 19.935}, "sites": [["Mn", "1a", 0, 0, 0], ["Pt", "1c", 0.5, 0.5, 0], ["Pt", "2e", 0, 0.5, 0.5], ["Pt", "2h", 0.5, 0.5, 0.1965], ["Pt", "2h", 0.5, 0.5, 0.3988], ["Pt", "4i", 0, 0.5, 0.0951], ["Pt", "4i", 0, 0.5, 0.2977], ["In", "2g", 0, 0, 0.197], ["In", "2g", 0, 0, 0.399]], "relaxed_in": "r²SCAN", "starting_structure": "a calculated one from the Alexandria database"}, "ground_state": {"method": "r²SCAN", "program": "dft", "energy_above_hull_meV_per_atom": 4, "magnetic_order": "ferromagnetic", "kind_of_order_is_decided_in_this_method": false}, "notes_on_the_results": {"notes": ["The plasma frequency is 4.17 eV in the ab plane and 2.99 along c, with a root mean square of 3.82.", "The resistivity times λ is 10.2 × 10⁻¹⁶ Ω m² in the ab plane and 18.4 along c, with a harmonic mean of 12.0.", "The mean plasma frequency is 2.73 eV for the majority spin and 2.67 eV for the minority spin, which add in squares. In these sums the two spins have 0.49 and 0.37 states per eV and atom, with root-mean-square velocities of 3.03 and 3.41 × 10⁵ m/s. With one relaxation time, the current's spin polarisation is 2%, in favour of the majority spin.", "The remaining notes are on the crystal's structure and ground state.", "The magnetic order is undecided, since the lowest states are too close to rank with confidence."]}, "run_times": {"this_property": ["r²SCAN single point with band energies, 18 runs (20 atoms, 676 k-points, spin-polarised): from 82 s (bands at 84 k-points) to 3.4 min (bands at 229 k-points) on 16 vCPUs, summing to 43 min.", "BoltzTraP2, band interpolation and Boltzmann transport, 5 runs (20 atoms, 34 bands): from 5 s (40 irreducible k-points) to 19 s (1,143 irreducible k-points) on 4 vCPUs (AMD EPYC), summing to 55 s.", "Together these used 11 vCPU-hours."]}}